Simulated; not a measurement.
{"formula": "Cs2Ag2PdBr6", "space_group": "C2/m", "property": "effective masses", "method": {"name": "r²SCAN+rVV10 without spin–orbit coupling or phonons, as the bare bands' conductivity masses, averaged over each edge's carriers at 300 K", "program": "The DFT code and BoltzTraP2 26.3.1"}, "notes": ["A carrier's mass is the harmonic mean over directions.", "The distance to the next band is the least at one k-point, among the states within 0.1 eV of the edge.", "Values are capped at 50 mₑ. A heavier mass is only rough, and the interpolation's noise can make it far too light.", "Coordinates of k are in the reciprocal axes of the conventional cell.", "The remaining notes are on the crystal's structure and ground state.", "r²SCAN+rVV10 puts Cu's and Ag's filled d levels too high, so such a compound's gap is typically 1 to 2 eV too narrow, and can close."], "caution": "Some of these results are doubtful; see the notes after them.", "values": {"electron_mass_mₑ": 4.7, "electron_masses_by_direction_mₑ": {"along b": 1.7, "at 18° from the normal to the ab plane": 28, "at 18° from a": "over 50"}, "electron_density_of_states_mass_mₑ": 9.1, "effective_density_of_conduction_states_at_300_K_per_cm3": 6.9e+20, "conduction_bottom_at": "near k = (0.09, 0.47, −0.49)", "distance_to_the_next_conduction_band_eV": 2.11, "hole_mass_mₑ": 1.5, "hole_masses_by_direction_mₑ": {"along b": 0.91, "at 3° from the normal to the bc plane": 1.5, "at 3° from c": 4.5}, "hole_density_of_states_mass_mₑ": 1.7, "effective_density_of_valence_states_at_300_K_per_cm3": 5.8e+19, "valence_top_at": "Γ", "distance_to_the_next_valence_band_eV": 0.17}, "structure": {"cell": {"a": 15.837, "b": 7.481, "c": 5.949, "beta": 97.45}, "sites": [["Cs", "4i", 0.1932, 0, 0.7413], ["Ag", "4i", 0.4736, 0, 0.2444], ["Pd", "2a", 0, 0, 0], ["Br", "4i", 0.315, 0, 0.2838], ["Br", "8j", 0.0816, 0.2279, 0.2305]], "relaxed_in": "r²SCAN+rVV10", "starting_structure": "a calculated one from the Alexandria database"}, "ground_state": {"method": "r²SCAN+rVV10", "program": "dft", "energy_above_hull_meV_per_atom": 22, "magnetic_order": "none"}, "notes_on_the_results": {"notes": ["Electrons, whose edge lies at a point near k = (0.09, 0.47, −0.49): 1.70 mₑ along b, 28.4 at 18° from the normal to the ab plane and 75 at 18° from a, with a harmonic mean of 4.71. Their density-of-states mass, with all bands and valleys, is 9.11 mₑ. At the edge's own wavevector, the next band lies 2.88 eV higher. Among the states within 0.1 eV of the edge, that vertical distance falls to about 2.11 eV."], "on_the_method": {"known_error": "We have no test on bands as narrow as its electrons', whose masses depend strongly on the functional, and whose real carriers often hop as small polarons, while in our tests the holes' masses of nine semiconductors were 13% off HSE06's."}}, "run_times": {"this_property": ["r²SCAN+rVV10 single point with band energies, 5 runs (11 atoms, 30 k-points): from 8 s (bands at 48 k-points) to 27 s (bands at 320 k-points) on 16 vCPUs, summing to 92 s.", "r²SCAN+rVV10 single point with band energies (11 atoms, 30 k-points, bands at 1 k-point): 6 s on 4 vCPUs (AMD EPYC).", "BoltzTraP2, band interpolation and Boltzmann transport (11 atoms, 5 bands, 555 irreducible k-points): 7 s on 4 vCPUs (AMD EPYC).", "Together these used 25 vCPU-minutes."]}}